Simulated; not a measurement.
{"formula": "Na4CdU3N8", "space_group": "R-3m", "property": "point defect", "of": {"defect": "Na on Cd's site"}, "method": {"name": "HSE06 supercell at one k-point, with the atoms held where r²SCAN left them after a search in PBEsol, and corrected for its size", "program": "VASP 6.6.1, with our DFT code for the band gap and the permittivities, and pydefect 0.10.1 for the correction"}, "notes": ["Charges from +1 to −1 were calculated, in a supercell of 64 atoms whose images lie 9.7 Å apart. There, at one mean-value k-point, away from Γ, VASP relaxed ten defect structures with PBEsol, and then, with r²SCAN, the best at each charge that the defect held. A relaxation stops, often at its first step in the second functional, once it is predicted to gain under 4 meV more in the first or 8 meV in the second, and that gain is counted. One that runs out of steps may have up to 50 meV left. The size correction (after Kumagai and Oba) uses a static permittivity of 9 to 30 by axis.", "Only the nearest neighbours are listed, so longer bonds may be left out.", "A shallow level's depth isn't the hybrid's own, since the model takes its mass and permittivity from the study in r²SCAN.", "The remaining notes are on the crystal's structure and ground state.", "One of its competing phases is an azide, and r²SCAN makes azides too stable beside N₂. So an azide can seem stable though the real one would release energy by giving off N₂.", "In our tests against measurement, r²SCAN bound U₂N₃ too strongly, by 0.12 to 0.15 eV per atom, though it had UN's formation energy right.", "With spin–orbit coupling a gap in r²SCAN is usually too narrow, so it needn't be nearer the real one than the gap without."], "caution": "Some of these results are doubtful; see the notes after them.", "structure": {"cell": {"a": 6.901, "c": 16.82}, "sites": [["Na", "3a", 0, 0, 0], ["Na", "9e", 0.5, 0, 0], ["Cd", "3b", 0, 0, 0.5], ["U", "9d", 0.5, 0, 0.5], ["N", "6c", 0, 0, 0.23], ["N", "18h", 0.1482, 0.8518, 0.1037]], "relaxed_in": "r²SCAN", "starting_structure": "a calculated one from the Alexandria database"}, "values": {"host_band_gap_eV": 2.27, "stable_charges": [0, -1], "transition_levels": [{"charges": "0/-1", "above_valence_band_eV": 0.04, "below_conduction_band_eV": 2.23, "kind": "shallow acceptor"}]}, "ground_state": {"method": "r²SCAN", "program": "our DFT code", "energy_above_hull_meV_per_atom": 27, "magnetic_order": "none"}, "notes_on_the_results": {"notes": ["VASP then ran HSE06 on two of the defect's structures and on the perfect cell, with the atoms held. Those are the states that were stable in r²SCAN or might become so, and the hybrid hasn't tested any other charge. The valence-band top is the perfect cell's highest level, moved by r²SCAN's step from its k-point to the true top, and the gap of 2.3 eV is HSE06's by our DFT code. These values leave out spin–orbit coupling, which narrows the ground state's gap by 0.21 eV.", "As the Fermi level rises through the gap, the defect's charge goes from 0 to −1. (0/−1) is shallow: no deeper state of its hole was found, and a hydrogen-like model with a calculated band mass of 1.3 free-electron masses binds it by roughly 0.042 eV. No positive state was found to be stable in the gap.", "Counting from the valence-band top, the study from r²SCAN's energies, in the same gap, has (0/−1) shallow, about 0.042 eV from the valence-band top by a hydrogen-like model.", "At a charge of −1, it has 6 N at 2.48 Å, where Cd had 6 N at 2.45 Å.", "In HSE06 some of the charge is in a band at a charge of 0, so that state is left out.", "Much of the conduction-band bottom lies on U, whose 5f levels r²SCAN misplaces, so the defect's levels are less sure than usual.", "These further numbers aren't settled. A state at a charge of 0 isn't counted, since some of the charge is in a band. If it is counted, then by HSE06's own states, at 0 and −1, (0/−1) lies 0.14 eV above the valence-band top. The energy of so spread a hole depends on the cell. At its one k-point, the perfect crystal's highest filled level lies 0.18 eV below the valence-band top, and the hole gains up to 0.14 eV by exchange with itself.", "The remaining notes are on the crystal's structure and ground state.", "At its size, the gap in r²SCAN is typically 20 to 40% too narrow, by our tests, and can be under half the real one."], "on_the_method": {"known_error": "This sort of defect wasn't checked systematically, but donors' levels deeper than 0.1 eV were 0.3 eV from measured ones on average, and anion vacancies' 0.5 eV."}}, "run_times": {"this_property": ["Our DFT code, r²SCAN single point (16 atoms, 50 k-points): 9 s on 4 vCPUs (Intel Xeon).", "Our DFT code, HSE06 single point (16 atoms, 4×4×4 k-mesh): 36 s on 16 vCPUs (Intel Xeon).", "Our DFT code, r²SCAN single point with band energies (16 atoms, 108 k-points, bands at 4 k-points): 18 s on 4 vCPUs (Intel Xeon).", "Our DFT code, r²SCAN DFPT Γ-point phonons, permittivity and Born charges with their ground state (16 atoms, 98 k-points, 256-point k-mesh for the field's response in a reduced basis): 19 min on 16 vCPUs (Intel Xeon).", "pydefect, finite-size charge corrections, 11 runs: 2 to 3 s each on 4 vCPUs, summing to 24 s.", "Its runs, timed or not, include those on the perfect crystal, and the semilocal search for the defect's structures."]}}